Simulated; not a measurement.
{"formula": "ErBiGeO5", "space_group": "Pbca", "property": "orbital make-up of the electronic states", "method": {"name": "r²SCAN, with Löwdin's projections of the states", "program": "our DFT code", "known_error": "In our tests on 61 crystals, our DFT code and VASP agreed within 0.05 eV on a centre and 1 point on a share nine times in ten, but another choice of orbitals often changes a share by 10 to 60% of itself, and typically moves a centre by 0.1 eV, or by 0.3 for an early metal's d and 0.7 for a metal's p."}, "notes": ["Our DFT code projects the states on free atoms' orbitals, made orthogonal by Löwdin's method, and our own script averages over energy, so counts and shares are approximate.", "A shell's centre is the mean energy of the middle 80% of its filled states, over all its element's atoms, and its marks are the means around their 10% and 90% points. Its count includes its share of the bonds, so a formally empty shell has one too.", "What a shell has below the lowest energy that is counted, as in the 2s bands of N, O and F, is left out, so its count can be short.", "Energies are from the valence-band top, and states are counted down to −12 eV, or −17 for Bi 6s and Ge 4s. A shell may have gaps between its marks, so its centre is a mean and needn't be a level. Weight in a distant band can pull a mark far out, and the centre too.", "The shares of the highest filled and the lowest empty state are means over any states that are degenerate with them. Those within 0.3 eV can differ, since a flatter band nearby can outweigh that state.", "The rest of the states lies in shells that aren't named, such as most elements' outer s, or in no orbital, as between the atoms. Most metals' empty p shells aren't projected on, so their neighbours' counts and shares take in part of that weight.", "The d shell of Er is wide enough to take in part of the neighbours' states, so its weight in the filled states can be too high.", "These states are calculated without spin–orbit coupling, which would split Bi 6p.", "The remaining notes are on the crystal's structure and ground state.", "Er is calculated as trivalent, with its 4f electrons held in the core, so their moment and levels are left out. Its PAW file is pslibrary's, regenerated with an added f projector that was set by agreement with VASP.", "The gap in r²SCAN is usually too narrow, but the 4f levels that are left out, above all Pr's and Tb's, can really lie inside a wide gap, and make the real one narrower still.", "With spin–orbit coupling a gap in r²SCAN is usually too narrow, so it needn't be nearer the real one than the gap without.", "The ground state's values with spin–orbit coupling are our DFT code's without it, plus the changes that VASP finds in r²SCAN, since our DFT code can't add it with our PAW files that hold 4f electrons in the core."], "caution": "The crystal's structure or ground state is in some doubt; see the notes after the results.", "values": {"filled_shells": {"Er 5d": {"electrons_per_atom": 1.1, "centre_eV": -2.75, "lower_mark_eV": -5.1, "upper_mark_eV": -1.1}, "Bi 6s": {"electrons_per_atom": 1.7, "centre_eV": -7.73, "lower_mark_eV": -9.5, "upper_mark_eV": -0.5}, "Bi 6p": {"electrons_per_atom": 1.4, "centre_eV": -3.17, "lower_mark_eV": -5.0, "upper_mark_eV": -0.7}, "Ge 4s": {"electrons_per_atom": 0.5, "centre_eV": -6.68, "lower_mark_eV": -7.7, "upper_mark_eV": -5.7}, "Ge 4p": {"electrons_per_atom": 1.0, "centre_eV": -3.87, "lower_mark_eV": -4.7, "upper_mark_eV": -2.2}, "O 2p": {"electrons_per_atom": 5.0, "centre_eV": -2.18, "lower_mark_eV": -5.0, "upper_mark_eV": -0.5}}, "shares_within_0.3_eV_of_the_valence_band_top_percent": {"O 2p": 79, "Bi 6s": 11, "Bi 6p": 6, "Er 5d": 1, "the rest": 2}, "shares_within_0.3_eV_of_the_conduction_band_bottom_percent": {"Bi 6p": 51, "O 2p": 14, "Ge 4s": 5, "Er 5d": 4, "Ge 4p": 1, "Bi 6s": 1, "the rest": 23}, "shares_of_the_highest_filled_state_percent": {"O 2p": 80, "Bi 6s": 12, "Bi 6p": 5, "Er 5d": 1, "the rest": 2}, "shares_of_the_lowest_empty_state_percent": {"Bi 6p": 50, "O 2p": 10, "Ge 4s": 7, "Er 5d": 1, "the rest": 31}}, "structure": {"cell": {"a": 5.31, "b": 15.246, "c": 10.957}, "sites": [["Er", "8c", 0.0109, 0.0531, 0.1412], ["Bi", "8c", 0.0425, 0.7369, 0.1461], ["Ge", "8c", 0.0069, 0.0958, 0.5971], ["O", "8c", 0.062, 0.1983, 0.6693], ["O", "8c", 0.1455, 0.5211, 0.8082], ["O", "8c", 0.1904, 0.6242, 0.0265], ["O", "8c", 0.1977, 0.5618, 0.5414], ["O", "8c", 0.2498, 0.6508, 0.2648]], "relaxed_in": "r²SCAN", "starting_structure": "a measured one from the Crystallography Open Database"}, "ground_state": {"method": "r²SCAN", "program": "our DFT code", "energy_above_hull_meV_per_atom": 0, "magnetic_order_without_4f_moments": "none"}, "notes_on_the_results": {"notes": ["The remaining notes are on the crystal's structure and ground state.", "The ground state's band edges weren't searched for again with spin–orbit coupling, so its gap with that may be too wide."]}, "run_times": {"this_property": ["Our DFT code, r²SCAN single point with density of states (64 atoms, 45 k-points, 220-point k-mesh for the density of states): 6.5 min on 16 vCPUs (AMD EPYC)."]}}